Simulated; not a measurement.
{"formula": "Y2SiO5", "space_group": "P2_1/c", "property": "point defect", "of": {"defect": "Mg on Y's site", "site": ["Y", "4e", 0.0268, 0.1253, 0.2325]}, "method": {"name": "HSE06 supercell at one k-point, with the atoms held where r²SCAN left them after a search in PBEsol, and corrected for its size", "program": "VASP 6.6.1, with our DFT code for the band gap and the permittivities, and pydefect 0.10.1 for the correction", "known_error": "Only two deep acceptors' levels were checked, which were 0.06 and 0.13 eV deeper than measured; it binds localised holes less deeply than our study in r²SCAN, by up to 2 eV in the widest gaps."}, "notes": ["This Mg has no valence electron left to give once the defect's charge is −1, so at +1 the further holes are on the host's atoms, some of which may have formed a new bond. Only the nearest neighbours are listed, so longer bonds may be left out.", "The remaining notes are on the crystal's structure and ground state.", "The gap in r²SCAN is typically 20 to 30% too narrow, by our tests."], "caution": "Some of these results are doubtful; see the notes after them.", "structure": {"cell": {"a": 9.051, "b": 6.872, "c": 6.689, "beta": 106.13}, "sites": [["Y", "4e", 0.0268, 0.1253, 0.2325], ["Y", "4e", 0.3763, 0.1394, 0.0621], ["Si", "4e", 0.2995, 0.5884, 0.0277], ["O", "4e", 0.1153, 0.6352, 0.9922], ["O", "4e", 0.1139, 0.119, 0.94], ["O", "4e", 0.292, 0.0713, 0.3404], ["O", "4e", 0.3747, 0.0487, 0.728], ["O", "4e", 0.3961, 0.7188, 0.5216]], "relaxed_in": "r²SCAN", "starting_structure": "a calculated one from the Open Quantum Materials Database"}, "values": {"host_band_gap_eV": 6.52, "stable_charges": [2, 1, -1], "transition_levels": [{"charges": "+2/+1", "above_valence_band_eV": 0.73, "below_conduction_band_eV": 5.79}, {"charges": "+1/-1", "above_valence_band_eV": 1.02, "below_conduction_band_eV": 5.5}]}, "ground_state": {"method": "r²SCAN", "program": "our DFT code", "energy_above_hull_meV_per_atom": 12, "magnetic_order": "none"}, "notes_on_the_results": {"notes": ["Charges from +3 to −1 were calculated, in a supercell of 64 atoms whose images lie 9.6 Å apart. There, at one mean-value k-point, away from Γ, VASP relaxed 16 defect structures with PBEsol, and then, with r²SCAN, the best at each charge that the defect held. A relaxation stops, often at its first step in the second functional, once it is predicted to gain under 4 meV more in the first or 8 meV in the second, and that gain is counted. One that runs out of steps may have up to 50 meV left. The size correction (after Kumagai and Oba) uses a static permittivity of 12.0 to 13.8 by axis. Of two sites it is on the one that is lowest at a charge of −1, by 0.47 eV in PBEsol. Its other charges were started only there, and on another site its levels may differ.", "VASP then ran HSE06 on four of the defect's structures and on the perfect cell, with the atoms held. Those are the states that were stable in r²SCAN or might become so, and the hybrid hasn't tested any other charge. The valence-band top is the perfect cell's highest level, moved by r²SCAN's step from its k-point to the true top, and the gap of 6.5 eV is HSE06's by our DFT code.", "As the Fermi level rises through the gap, the defect's charge goes from +2 to +1, then −1. (+2/+1) lies 0.73 eV above the valence-band top and 5.79 eV below the conduction-band bottom. (+1/−1) lies 1.02 eV above the valence-band top and 5.50 eV below the conduction-band bottom. It takes more than one electron at once (negative U), and there the charge 0 lies 0.27 eV higher.", "Counting from the valence-band top, the study from r²SCAN's energies, in the same gap, has (+2/0) unsettled at 0.73 eV; (0/−1) at 1.24 eV. That study's energy at a charge of 0 isn't plain r²SCAN's, whose self-interaction tends to spread a carrier. The trapped hole's energy is taken from its orbital, as calculated in the same structure without that carrier.", "At a charge of −1, it has 5 O at 2.10 to 2.20 Å, where Y had 7 O at 2.23 to 2.52 Å (of which 2 O are now 3.00 Å away), and lies 0.3 Å off the site. At a charge of +1, it has 5 O at 1.95 to 2.23 Å, where Y had 7 O at 2.23 to 2.52 Å (of which 2 O are now 2.69 to 2.80 Å away), and lies 0.5 Å off the site, and one O atom has moved 1.3 Å off its site. At a charge of +2, with one unpaired electron and 84% of the atoms' spin on two O, it has 5 O at 1.92 to 2.19 Å, where Y had 7 O at 2.23 to 2.52 Å (of which 2 O are now 2.76 to 2.86 Å away), and lies 0.6 Å off the site, and one O atom has moved 1.6 Å off its site.", "At a charge of +2, HSE06 leaves a force of 1.6 eV/Å, net of any in the perfect cell, on an atom, so that state might gain up to some tenths of an eV by relaxing. With self-interaction taken out, the study in r²SCAN traps a hole 1.24 eV from the valence-band top, at a charge of 0. Methods can differ by half an eV or more on such a carrier, even on one structure.", "In the study in r²SCAN, the last hole at a charge of +2 is bound hardly more deeply, if at all, than one that traps itself in the perfect crystal, which gains 0.96 eV with its self-interaction avoided. So it may belong or pass to the host, and that charge may not be stable. HSE06 often makes so wide a gap too narrow, by a few tenths of an eV or, in the widest, by over 2 eV, so levels may lie further from one edge or both than is given, and one just inside the true gap may be missed.", "The remaining notes are on the crystal's structure and ground state.", "The crystal lies 12 meV per atom above another structure of this formula, a measured one (COD 1542007) in space group C2/c."]}, "run_times": {"this_property": ["Our DFT code, r²SCAN single point (32 atoms, 24 k-points): 12 s on 4 vCPUs (AMD EPYC).", "Our DFT code, HSE06 single point with band energies (32 atoms, 18 k-points, bands at 2 k-points): 91 s on 16 vCPUs (AMD EPYC).", "Our DFT code, r²SCAN single point with band energies (32 atoms, 54 k-points, bands at 4 k-points): 13 s on 16 vCPUs (AMD EPYC).", "Our DFT code, r²SCAN DFPT Γ-point phonons, permittivity and Born charges with their ground state (32 atoms, 24 k-points, further k-points of its own for the field's response): 72 s on 16 vCPUs (AMD EPYC).", "pydefect, finite-size charge corrections, 30 runs: 2 to 4 s each on 4 vCPUs (AMD EPYC), summing to 85 s.", "Its runs, timed or not, include those on the perfect crystal, and the semilocal search for the defect's structures."]}}